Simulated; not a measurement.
{"formula": "ErCo(CN)6·4H2O", "space_group": "Cmcm", "property": "band gap under pressure", "method": {"name": "r²SCAN+rVV10, from cells of slightly less and more volume with the shape and atoms relaxed, at 0 K", "program": "our DFT code", "known_error": "In our tests of r²SCAN on nine mostly stiff crystals without moments, the gap's dE/d ln V was on average 1.0 eV from the measured one and its dE/dP 7 meV per GPa, though a soft crystal's error per GPa can be many times that; none of those tests used our PAW files with 4f in the core."}, "notes": ["With 4f held in the core, the band edges are those of the other electrons, and the real crystal may have a 4f level between them.", "The remaining notes are on the crystal's structure and ground state.", "Er is calculated as trivalent, with its 4f electrons held in the core, so their moment and levels are left out. Its PAW file is pslibrary's, regenerated with an added f projector that was set by agreement with VASP.", "The gap in r²SCAN+rVV10 is usually too narrow, but the 4f levels that are left out, above all Pr's and Tb's, can really lie inside a wide gap, and make the real one narrower still.", "r²SCAN puts the magnetic metals Cr, Fe and Co too low in energy beside many of their compounds, so this crystal's energy above the hull may be too high."], "values": {"gap_slope_with_pressure_meV_per_GPa": 57.1, "gap_slope_with_log_volume_eV": -2.57, "least_direct_gap_slope_with_log_volume_eV": -2.99, "hydrostatic_bulk_modulus_GPa": 44.9}, "structure": {"cell": {"a": 7.222, "b": 12.385, "c": 13.321}, "sites": [["Er", "4c", 0, 0.3238, 0.25], ["Co", "4a", 0, 0, 0], ["C", "8f", 0, 0.1368, 0.0571], ["C", "16h", 0.1835, 0.0448, 0.589], ["O", "8f", 0, 0.3446, 0.6013], ["O", "8g", 0.247, 0.7127, 0.25], ["N", "8f", 0, 0.2222, 0.093], ["N", "16h", 0.2, 0.4253, 0.1421], ["H", "8f", 0, 0.3144, 0.5338], ["H", "8f", 0, 0.4223, 0.5939], ["H", "16h", 0.1727, 0.3047, 0.6908]], "relaxed_in": "r²SCAN+rVV10", "starting_structure": "a measured one from the Crystallography Open Database"}, "ground_state": {"method": "r²SCAN+rVV10", "program": "our DFT code", "energy_above_hull_meV_per_atom": 203, "band_gap_eV": 4.81, "magnetic_order_without_4f_moments": "none"}, "notes_on_the_results": {"notes": ["With 2% less and more volume (steps of 0.02 in ln V), and the shape and atoms relaxed, the pressure changes by +0.94 and −0.86 GPa, which is a bulk modulus of 44.9 GPa. Each 1% of volume changes a by 0.30%, b by 0.53% and c by 0.17%.", "The r²SCAN+rVV10 gap changes by +51 meV when squeezed and by −52 meV when stretched, so dE/d ln V is −2.57 eV and dE/dP is 57.1 meV per GPa.", "The least direct gap changes by +59 meV when squeezed and by −60 meV when stretched, so its dE/d ln V is −2.99 eV and its dE/dP is 66.6 meV per GPa."]}, "run_times": {"this_property": ["Our DFT code, r²SCAN+rVV10 relaxation in a fixed cell, 6 runs (52 atoms, 60 k-points): from 15 s (3 steps) to 57 s (5 steps) on 16 vCPUs, summing to 3.1 min.", "Our DFT code, r²SCAN+rVV10 single point with band energies, 3 runs (52 atoms, 16 k-points, bands at 14 k-points): 6 to 18 s each on 16 vCPUs, summing to 31 s.", "Together these used 58 vCPU-minutes."]}}